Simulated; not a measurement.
{"formula": "NbV2Ru", "space_group": "P4/mmm", "property": "Bader charges", "method": {"name": "r²SCAN, with Bader's analysis of the density", "program": "our DFT code", "known_error": "In our tests on over 100 crystals, our DFT code's and VASP's mean charges of an element differed by 0.01 e in the median, and by about 0.3 e at most, in perchlorates, where our DFT code's match a calculation with all the electrons."}, "notes": ["A Bader charge is not an oxidation state: in a salt it's usually smaller, and in an alloy it also counts how the atoms share the space.", "Our own script averages the atoms' charges, and gives any maximum of the density on a bond between two like atoms of a non-metal or metalloid to those atoms.", "Electrons between the atoms, as in an electride, count as an atom's unless the density has a maximum there."], "structure": {"cell": {"a": 4.33, "c": 3.054}, "sites": [["Nb", "1a", 0, 0, 0], ["V", "2e", 0, 0.5, 0.5], ["Ru", "1c", 0.5, 0.5, 0]], "relaxed_in": "r²SCAN", "starting_structure": "a calculated one from the Alexandria database"}, "values": {"mean_charges_e": {"Nb": 0.15, "V": 0.68, "Ru": -1.52}, "mean_basin_volumes_Å3": {"Nb": 15.8, "V": 10.9, "Ru": 19.8}}, "ground_state": {"method": "r²SCAN", "program": "our DFT code", "energy_above_hull_meV_per_atom": 61, "magnetic_order": "none"}, "run_times": {"this_property": ["Our DFT code, r²SCAN single point with Bader charges (4 atoms, 3,630 k-points): 27 s on 4 vCPUs (Intel Xeon)."]}}